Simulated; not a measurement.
{"formula": "Sr2Pt2Al", "space_group": "Immm", "property": "relaxed structure and formation energy", "method": {"name": "r²SCAN", "program": "our DFT code", "known_error": "On alloys and other crystals with few anions or none in our tests, it missed measured formation enthalpies by 0.05 eV per atom and volumes by 1.5% on average. Its competing phases and elements may have used any of our builds. Put on one zero, their energies agreed within 0.13 meV per atom in nine of ten, but about one magnetic run in fifty ended in another state."}, "notes": ["A learned potential took the relaxation's first steps, and DFT finished it. No distortion of lower symmetry was looked for, except any that an order of spins or orbitals brings, so the crystal may be unstable against one.", "The values with spin–orbit coupling rest on a further run, with no atom moved. All the others leave it out. In our tests on six compounds, our DFT code and VASP differed by 0.01 eV per atom on average in the coupling's effect on the formation energy.", "The hull is built from a list of measured and predicted phases of these elements, in the same method. Most of those were relaxed by a learned potential and then loosely by DFT, which in a few left the potential's cell as it was.", "In our tests the cohesive energies of 22 transition metals missed by 0.4 eV per atom on average, and a compound carries its elements' errors in proportion.", "The states at the Fermi level are averaged over about 0.1 eV.", "The formation energy is relative to fcc Sr (ferromagnetic in r²SCAN, unlike the real metal; the moments lower that metal by about 8 meV per Sr atom), fcc Pt and fcc Al."], "values": {"formation_energy_eV_per_atom": -0.943, "energy_above_hull_meV_per_atom": 28, "cohesive_energy_eV_per_atom": 4.65, "band_gap_eV": 0.0, "states_at_fermi_level_per_eV_per_atom": 0.38, "unenhanced_sommerfeld_coefficient_mJ_per_K2_per_mol_of_atoms": 0.9, "density_g_per_cm3": 8.23, "volume_Å3_per_atom": 23.9, "magnetic_order": "none", "formation_energy_with_spin_orbit_eV_per_atom": -0.915, "band_gap_with_spin_orbit_eV": 0.0, "states_at_fermi_level_with_spin_orbit_per_eV_per_atom": 0.37, "dimensions_of_bonding": 3, "is_polar": false, "nearest_neighbours_Å": {"Pt–Al": 2.55, "Sr–Pt": 3.19}, "neighbours": {"Sr": "6 Pt (4 at 3.19 and 2 at 3.30 Å), 4 Al (2 at 3.47 and 2 at 3.65 Å) and 5 Sr (1 at 3.74 and 4 at 3.77 Å)", "Pt": "2 Al at 2.55 Å (112° apart), 2 Pt at 2.86 and 2.99 Å and 6 Sr (4 at 3.19 and 2 at 3.30 Å)", "Al": "4 Pt at 2.55 Å and 8 Sr (4 at 3.47 and 4 at 3.65 Å) [icosahedron]"}, "lowest_mixture_of_other_formulas": [{"formula": "Sr3Pt3Al2", "space_group": "Pnma", "share_of_atoms": 0.8, "formation_energy_eV_per_atom": -0.96, "structure_is_by_analogy": true}, {"formula": "SrPt", "space_group": "P6_3/mmc", "share_of_atoms": 0.2, "formation_energy_eV_per_atom": -0.902, "structure_is_by_analogy": true}], "energy_above_that_mixture_meV_per_atom": 6}, "structure": {"cell": {"a": 4.212, "b": 5.85, "c": 9.698}, "sites": [["Sr", "4i", 0, 0, 0.3072], ["Pt", "4g", 0, 0.2444, 0], ["Al", "2b", 0, 0.5, 0.5]], "relaxed_in": "r²SCAN", "before_relaxation": {"source": "a calculated one from the Alexandria database", "space_group": "Immm", "cell": {"a": 4.23, "b": 5.866, "c": 9.782}, "sites": [["Sr", "4i", 0, 0, 0.3065], ["Pt", "4g", 0, 0.2457, 0], ["Al", "2b", 0, 0.5, 0.5]]}}, "notes_on_the_results": {"notes": ["The crystal lies 28 meV per atom above another structure of this formula, one built by analogy with a form of Sr₂Pt₂In, in space group C2/c. That structure has a formation energy of −0.971 eV per atom and 23.8 Å³ per atom, and is listed with 10 atoms in its primitive cell. On its own mesh of k-points, that structure's gap is zero in r²SCAN.", "No lower state came from starting with parallel spins."]}, "run_times": {"relaxation_and_ground_state": ["The learned potential PET-MAD, first guess at the structure, which DFT may not use (5 atoms): 12 s on 4 vCPUs (Intel Xeon).", "Our DFT code, r²SCAN single point, 5 runs (5 atoms): from 7 s (300 k-points, light settings) to 13 s (800 k-points) on 4 vCPUs (AMD EPYC), summing to 52 s.", "Our DFT code, r²SCAN relaxation (5 atoms, 320 k-points, 4 steps): 15 s on 4 vCPUs (AMD EPYC).", "Our DFT code, r²SCAN single point with band energies (5 atoms, 432 k-points, bands at 323 k-points): 8 s on 16 vCPUs (AMD EPYC).", "Our DFT code, r²SCAN single point with density of states (5 atoms, 135 k-points, 1,080-point k-mesh for the density of states): 14 s on 4 vCPUs (AMD EPYC).", "Our DFT code, r²SCAN+SOC single point with density of states (5 atoms, 135 k-points, 1,080-point k-mesh for the density of states): 13 s on 16 vCPUs (Intel Xeon).", "Together these used 12 vCPU-minutes."]}}